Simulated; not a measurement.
{"formula": "Cr2AlC", "space_group": "P6_3/mmc", "property": "the elastic constants, and the bulk, shear and Young's moduli", "method": {"name": "small strains, starting from the crystal as relaxed in r²SCAN+D3", "program": "our DFT code", "run_in": "r²SCAN+D3", "as_run": ["Our DFT code strained the relaxed crystal, in r²SCAN+D3."], "in_general": "The cell is strained slightly along each independent direction, its atoms are relaxed, and the elastic constants are read from the stresses, in the ground state's own method and magnetic order. The moduli are Hill's means for a dense polycrystal at 0 K. They say how a perfect crystal gives at first, and nothing of when it yields or breaks. Our DFT code, VASP or ABINIT gives the forces and stresses, and our own scripts fit the constants to them. Outside our DFT code they also relax the atoms, and they correct VASP's stress for its cutoff."}, "notes": ["Our DFT code strained the relaxed crystal, in r²SCAN+D3."], "values": {"bulk_modulus_in_GPa": 173, "shear_modulus_in_GPa": 139, "Young's_modulus_in_GPa": 329}, "structure": {"cell": {"a": 2.837, "c": 12.734}, "sites": [["Cr", "4f", "1/3", "2/3", 0.5861], ["Al", "2c", "1/3", "2/3", 0.25], ["C", "2a", 0, 0, 0]], "relaxed_in": "r²SCAN+D3", "starting_structure": "a calculated one from the Materials Project"}, "notes_on_the_results": {"notes": ["Elastic constants in GPa (atoms relaxed under strains of about 2%, x along a and y in the plane of a and b, averaged over magnetic domains): C₁₁ = 358, C₁₂ = 66.1, C₁₃ = 86.6, C₃₃ = 361, C₄₄ = 136.", "A polycrystal, by Hill's mean: bulk modulus 173 GPa, shear modulus 139 GPa, Young's modulus 329 GPa, Poisson's ratio 0.18."]}, "run_times": {"this_calculation": ["Our DFT code, r²SCAN+D3 relaxation in a fixed cell for the elastic constants, 7 runs (16 atoms, 2,016 k-points, spin-polarised): from 4.1 min (4 steps) to 11 min (5 steps) on 16 vCPUs, summing to 45 min."]}}